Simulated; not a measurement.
{"formula": "NaBaPt2Pb4", "space_group": "Amm2", "property": "optical response and colour of a metal", "method": {"name": "r²SCAN", "program": "dft", "known_error": "In our tests on 21 metals, its reflectance near 633 nm missed the measured one by 4 percentage points in the median, but by 19 to 28 in copper, TiN and AuAl₂, and in an earlier test by 38 in VN."}, "notes": ["The spectrum is that of independent particles, without local fields or spin–orbit coupling. The free electrons' damping isn't calculated, but taken as 0.1 eV. The transitions between bands are smeared by 0.1 eV, and their lifetimes, which would smooth peaks and dips, are left out.", "A reflectance is a flat surface's at normal incidence, and the colour is that of its mirror reflection in daylight. They and ε are means over polarisations. The film is free-standing and has that mean ε, and the sunlight is AM1.5G. The sphere is far smaller than the wavelength, and a value for a range is a mean over photon energy.", "The lowest plasmon is taken as the first energy at which ε₁ rises through zero with an ε₂ under 2, or under 5 if that zero is sharp. The strongest peak of energy loss can lie far higher. Over 8 eV ε₁ often grazes zero, so the plasmon can be many eV wide, and another zero could have counted. Its energy hasn't been tested against measurement."], "structure": {"cell": {"a": 8.02, "b": 4.563, "c": 11.863}, "sites": [["Na", "2a", 0, 0, 0], ["Ba", "2b", 0.5, 0, 0.1228], ["Pt", "2a", 0, 0, 0.2714], ["Pt", "2b", 0.5, 0, 0.8492], ["Pb", "4c", 0.1964, 0, 0.7142], ["Pb", "4c", 0.2897, 0, 0.4142]], "relaxed_in": "r²SCAN", "starting_structure": "a calculated one from the Open Quantum Materials Database"}, "values": {"unscreened_plasma_energy_of_free_electrons_eV": 3.69, "least_unscreened_plasma_energy_over_polarisations_eV": 3.5, "polarisation_of_plasmon_and_onset": "along b", "lowest_plasmon_eV": 11.76, "interband_onset_eV": null, "reflectance_percent": {"450 nm": 48, "550 nm": 50, "633 nm": 48, "650 nm": 47}, "permittivity_at_633_nm": {"ε1": 3.5, "ε2": 16}, "interband_ε2": {"0.5 eV": 62, "0.75 eV": 41, "1 eV": 32, "1.25 eV": 19, "1.5 eV": 15, "2 eV": 17, "3 eV": 14, "5 eV": 6.3}, "colour_CIELAB": {"L*": 76, "a*": -2, "b*": 2, "C*": 2}, "sunlight_absorbed_by_an_opaque_piece_percent": 45, "daylight_through_a_10_nm_film_percent": 27, "width_of_hyperbolic_range_eV": 0.0, "absorption_of_a_small_sphere_in_water_um2_per_um3": {"400 to 700 nm": 16, "700 to 1350 nm": 7.3}, "mean_interband_ε2_from_800_to_2500_nm": 31}, "ground_state": {"method": "r²SCAN", "program": "dft", "energy_above_hull_meV_per_atom": 2, "magnetic_order": "none"}, "notes_on_the_results": {"notes": ["The free electrons' plasma energy is 3.69 eV (3.5 along a, 3.9 along b and 3.7 along c). The plasmon is given for light polarised along b, where the crystal conducts best. That polarisation's ε₁ first rises through zero at 1.39 eV, but with an ε₂ of 17 that is too damped to count as a plasmon. The lowest zero that is sharp, or has little loss, is the plasmon at 11.76 eV.", "For light polarised along b, the ε₂ of the transitions between bands is already over 1 at 0.3 eV, the lowest energy that is looked at, so no onset is given. A clear window, in which it stays under 1 just above the plasmon, is looked for only where the plasmon lies under 5 eV.", "At 633 nm, by axis, ε is −0.71 + 16i along a, 6.2 + 19i along b and 5.0 + 14i along c. Depending on the polarisation, it reflects 51% along a, 49% along b and 43% along c, a contrast of 9 points by the unrounded values.", "The absorption of a small sphere of it in water has no strong, clear peak between 0.5 and 5 eV, but rises to 83 μm² per μm³ by 5 eV. The sphere's plasmon needs ε₁ near −3.5 and a small ε₂.", "From 1.40 eV to 2.50 eV, ε₁ is negative for one polarisation and positive for another, and that is the widest of several such stretches. But to count as hyperbolic it has to be larger in size than ε₂ in both, and no such range is 0.05 eV wide. Within that stretch it comes nearest at 1.59 eV, where ε is −5.0 + 18i along a, 4.3 + 16i along b and 2.7 + 10i along c."]}, "run_times": {"this_property": ["r²SCAN single point with independent-particle optics (8 atoms, 300 k-points, 132 bands, k·p interpolation between the k-points): 3.6 min on 4 vCPUs (Intel Xeon)."]}}